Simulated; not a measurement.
{"formula": "La2Ir4Ge3Sb", "space_group": "P-4m2", "property": "relaxed structure and formation energy", "method": {"name": "r²SCAN", "program": "our DFT code", "known_error": "On alloys and other crystals with few anions or none in our tests, it missed measured formation enthalpies by 0.05 eV per atom and volumes by 1.5% on average. Its competing phases and elements may have used any of our builds. Put on one zero, their energies agreed within 0.13 meV per atom in nine of ten, but about one magnetic run in fifty ended in another state."}, "notes": ["A learned potential took the relaxation's first steps, and DFT finished it. No distortion of lower symmetry was looked for, except any that an order of spins or orbitals brings, so the crystal may be unstable against one.", "The values with spin–orbit coupling rest on a further run, with no atom moved. All the others leave it out. In our tests on six compounds, our DFT code and VASP differed by 0.01 eV per atom on average in the coupling's effect on the formation energy.", "The hull is built from a list of measured and predicted phases of these elements, in the same method. Most of those were relaxed by a learned potential and then loosely by DFT, which in a few left the potential's cell as it was.", "In our tests the cohesive energies of 22 transition metals missed by 0.4 eV per atom on average, and a compound carries its elements' errors in proportion.", "The states at the Fermi level are averaged over about 0.1 eV.", "A label such as Ir1 counts that element's sites, in the structure's order.", "Our list of phases has no other structure of this formula, so none was compared."], "structure": {"cell": {"a": 4.346, "c": 10.292}, "sites": [["La", "2g", 0, 0.5, 0.2482], ["Ir", "1a", 0, 0, 0], ["Ir", "1b", 0.5, 0.5, 0], ["Ir", "2g", 0, 0.5, 0.6341], ["Ge", "1c", 0.5, 0.5, 0.5], ["Ge", "2g", 0, 0.5, 0.8736], ["Sb", "1d", 0, 0, 0.5]], "relaxed_in": "r²SCAN", "before_relaxation": {"source": "a calculated one from the Alexandria database", "space_group": "P-4m2", "cell": {"a": 4.355, "c": 10.435}, "sites": [["La", "2g", 0, 0.5, 0.2476], ["Ir", "1a", 0, 0, 0], ["Ir", "1b", 0.5, 0.5, 0], ["Ir", "2g", 0, 0.5, 0.6363], ["Ge", "1c", 0.5, 0.5, 0.5], ["Ge", "2g", 0, 0.5, 0.8734], ["Sb", "1d", 0, 0, 0.5]]}}, "values": {"formation_energy_eV_per_atom": -0.827, "energy_above_hull_meV_per_atom": 20, "cohesive_energy_eV_per_atom": 5.88, "band_gap_eV": 0.0, "states_at_fermi_level_per_eV_per_atom": 0.35, "unenhanced_sommerfeld_coefficient_mJ_per_K2_per_mol_of_atoms": 0.82, "density_g_per_cm3": 11.84, "volume_Å3_per_atom": 19.44, "magnetic_order": "none", "formation_energy_with_spin_orbit_eV_per_atom": -0.812, "band_gap_with_spin_orbit_eV": 0.0, "states_at_fermi_level_with_spin_orbit_per_eV_per_atom": 0.36, "dimensions_of_bonding": 3, "is_polar": false, "nearest_neighbours_Å": {"Ir–Ge": 2.46, "Ir–Sb": 2.57, "La–Ir": 3.3}, "neighbours": {"La": "8 Ir (4 at 3.30 and 4 at 3.35 Å), 6 Ge (4 at 3.32 and 2 at 3.38 Å) and 2 Sb at 3.38 Å [1 more Ge at 3.86 Å]", "Ir1 and Ir2": "4 Ge at 2.53 Å, 4 Ir at 3.07 Å and 4 La at 3.35 Å", "Ir3": "3 Ge (1 at 2.46 and 2 at 2.57 Å), 2 Sb at 2.57 Å and 4 La at 3.30 Å", "Ge1": "4 Ir at 2.57 Å, 4 Sb at 3.07 Å and 4 La at 3.38 Å [distorted cuboctahedron]", "Ge2": "5 Ir (1 at 2.46 and 4 at 2.53 Å) and 4 La at 3.32 Å [1 more La at 3.86 Å]", "Sb": "4 Ir at 2.57 Å, 4 Ge at 3.07 Å and 4 La at 3.38 Å [distorted cuboctahedron]"}, "lowest_mixture_of_other_formulas": [{"formula": "LaIr2Ge2", "space_group": "P4/nmm", "share_of_atoms": 0.653, "formation_energy_eV_per_atom": -0.869, "structure_is_from": "the Materials Project"}, {"formula": "La2Ir3Sb4", "space_group": "Pnma", "share_of_atoms": 0.225, "formation_energy_eV_per_atom": -0.86, "structure_is_from": "the Materials Project"}, {"formula": "La5Ir19Ge12", "space_group": "P-62m", "share_of_atoms": 0.1, "formation_energy_eV_per_atom": -0.664, "structure_is_by_analogy": true}, {"formula": "LaIr2Ge", "space_group": "I4_1/amd", "share_of_atoms": 0.022, "formation_energy_eV_per_atom": -0.871, "structure_is_by_analogy": true}], "energy_above_that_mixture_meV_per_atom": 20}, "notes_on_the_results": {"notes": ["The formation energy is relative to double hcp La, fcc Ir, diamond Ge and rhombohedral Sb.", "No lower state came from starting with parallel spins."]}, "run_times": {"relaxation_and_ground_state": ["The learned potential PET-MAD, first guess at the structure, which DFT may not use (10 atoms): 16 s on 4 vCPUs (AMD EPYC).", "Our DFT code, r²SCAN single point, 5 runs (10 atoms): from 15 s (64 k-points, spin-polarised) to 45 s (432 k-points) on 4 vCPUs (AMD EPYC), summing to 2.3 min.", "Our DFT code, r²SCAN relaxation (10 atoms, 196 k-points, 5 steps): 32 s on 4 vCPUs (AMD EPYC).", "Our DFT code, r²SCAN single point with band energies (10 atoms, 256 k-points, bands at 115 k-points): 17 s on 16 vCPUs (AMD EPYC).", "Our DFT code, r²SCAN single point with density of states (10 atoms, 147 k-points, 1,176-point k-mesh for the density of states): 13 s on 16 vCPUs (AMD EPYC).", "Our DFT code, r²SCAN+SOC single point with density of states (10 atoms, 147 k-points, 1,176-point k-mesh for the density of states): 33 s on 16 vCPUs (AMD EPYC).", "Together these used 29 vCPU-minutes."]}}